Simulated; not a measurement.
{"property": "XPS core-level shifts at a defect", "host": "wurtzite AlN", "formula": "AlN", "space_group": "P6_3mc", "defect": "Si on a site of Al next to Si on a site of Al", "symbol": "Si_Al–Si_Al(0)", "charge": 0, "series": ["Core-level shifts of Si in wurtzite AlN", "Core-level shifts of the host's atoms around a guest on a site of Al next to Si on a site of Al in wurtzite AlN"], "method": "Every value is calculated by DFT, and not measured, in the plane-wave PAW program VASP 6.6.1. The cell has 160 sites, on a lattice from r²SCAN in our DFT code, with one mean-value k-point, a cutoff of 410 eV and the PAW files Al_GW, N and Si_GW. The start is the lowest state of this charge in an earlier search of many sites, shapes and spins, in r²SCAN and HSE06. Its relaxation is in the meta-GGA r²SCAN, as a closed shell. That state's bonds, charges and core levels are used to choose at most three atoms, within 5.5 Å of the defect. On that structure, r²SCAN, the screened hybrid HSE06 and the GGA PBEsol give each one's binding energy as the difference of two total energies (ΔSCF), without and with a whole core hole. Its electron leaves the cell, the valence electrons relax, and the atoms and the other core electrons are held. The hole has no spin, and there is no spin–orbit coupling. Such an energy holds a constant of the PAW file, so only its shift is given, from a reference in the same supercell. Our own code aligns each cell with the perfect one by its far atoms' core levels, and takes out the potential of a charged defect's images, as Kumagai and Oba's point charges (Phys. Rev. B 89, 195205) in the crystal's calculated static permittivity. Bader charges are from critic2, with the smooth valence density summed in the whole density's basins, so they can differ from all-electron ones. The warm-ups start from neutral atoms' density, which in a charged cell draws a harmless warning from VASP's mixer (BRMIX).", "definitions": "A positive shift is to a higher binding energy. It's that between two peaks of one sample, with one Fermi level, in the limit of few defects. A defect that moves the Fermi level also moves all the peaks together, which isn't counted. A charged defect's own potential is counted, with no screening by free carriers or by a nearby defect of the other sign. The initial-state part is from the Kohn–Sham core level in the ground state, and the screening part is the rest, which is negative where the electrons screen the hole better than at the reference. The final state is the one that an SCF with a closed shell reached, and there are no satellites, widths or intensities. Few atoms lie beside a dilute defect, so a shift doesn't show that its peak could be seen. A small v is a vacancy.", "lab_check": "This method missed its lab check, whose mark was a mean miss of 25%. On 36 shifts of a host's atom with one or two known bonds changed, r²SCAN's mean miss was 0.63 eV, or 56% of the measured shifts' mean size (59% in HSE06 and 52% in PBEsol). Of the 34 that were measured at 0.3 eV or more, it gave 33 the right sign and 1 almost no shift, but it gave the smaller shift of Si–H in silicon the wrong sign. All are lines of O, C, Si, Ge or As, so no metal's line was checked, and none was measured at a lone defect in a bulk crystal. They are of the same bond at a surface, at an interface or in a film, where its strain, screening and charge differ. Our shift was too large in 13 of the 14 where our defect was charged (mostly O–H), and too small in 15 of the 22 where it was neutral. On 6 shifts between two forms of a guest, mostly in heavily doped or implanted samples, r²SCAN's mean miss was 2.55 eV (89%), with every sign right. Most of that miss is from two shifts in SiO₂ between forms of opposite charge, which it made about 2.5 times too large.", "known_error": "In our tests in r²SCAN, a cell about twice as large moved 35 shifts at 16 charged defects by a mean 0.02 eV (1.5% of their mean size) and at most 0.08, and 12 shifts at 6 neutral ones by a mean 0.04 eV (6%) and at most 0.15, at a deep defect in silicon. A cutoff of 600 eV with harder PAW files for the light elements moved 20 shifts by a mean 0.01 eV (0.7%). Like atoms' core levels in the perfect cells differ by up to 0.04 eV, and mostly by under 0.01, so a shift of under 0.1 eV means little. Searching 61 defects again, with three times the random moves, found a lower state at 7 of their 183 stable charges (4%).", "notes": ["In our tests on a few gas molecules, the frozen core of this PAW file for Si made Si 2p shifts about 10% larger than all-electron ΔSCF's in PySCF with bonds to F or Cl, and about 20% with bonds to O."], "lines": [{"line": "Si 2p", "atom": "Si1", "which": "the defect's own Si", "neighbours_in_r²SCAN": "3 N at 1.79 to 1.80 Å and 2 Al at 2.40 to 2.41 Å", "Bader_charge_in_r²SCAN_e": 1.59, "against": "the line of Si_Al(+1) in the same crystal", "shift_eV": {"r²SCAN": -2.47, "HSE06": -2.43, "PBEsol": -2.28}, "agreement_between_methods": "The three methods agree on the sign. They span 0.19 eV, or 8% of their mean size.", "parts_in_r²SCAN_eV": {"initial_state": -2.13, "screening": -0.34}, "alignment_and_images_included_in_r²SCAN_eV": -0.39, "reference_sites_in_r²SCAN": [{"neighbours": "4 N at 1.78 Å", "Bader_charge_e": 3.02}]}, {"line": "Si 2p", "atom": "Si2", "which": "the defect's own Si", "neighbours_in_r²SCAN": "4 N at 1.71 to 1.80 Å", "Bader_charge_in_r²SCAN_e": 3.02, "against": "the line of Si_Al(+1) in the same crystal", "shift_eV": {"r²SCAN": -0.89, "HSE06": -0.88, "PBEsol": -0.85}, "agreement_between_methods": "The three methods agree on the sign. They span 0.04 eV, or 5% of their mean size.", "parts_in_r²SCAN_eV": {"initial_state": -0.88, "screening": -0.01}, "alignment_and_images_included_in_r²SCAN_eV": -0.39, "reference_sites_in_r²SCAN": [{"neighbours": "4 N at 1.78 Å", "Bader_charge_e": 3.02}]}, {"line": "N 1s", "atom": "N3", "which": "the N whose bonds the defect changes most, or one of several such, which is on or near a site of its own, 1.7 Å from the nearest part of the defect", "neighbours_in_r²SCAN": "1 Si at 1.71 Å and 2 Al at 1.86 Å", "Bader_charge_in_r²SCAN_e": -2.3, "against": "the line of N in the perfect crystal", "shift_eV": {"r²SCAN": -0.48, "HSE06": -0.49, "PBEsol": -0.44}, "agreement_between_methods": "The three methods agree on the sign. They span 0.05 eV, or 11% of their mean size.", "parts_in_r²SCAN_eV": {"initial_state": -0.4, "screening": -0.08}, "alignment_and_images_included_in_r²SCAN_eV": 0.03, "reference_sites_in_r²SCAN": [{"neighbours": "4 Al at 1.89 to 1.90 Å", "Bader_charge_e": -2.4}]}], "structure_in_r²SCAN": {"shape": "One Si lies 0.76 Å from a 4-fold site of Al, with 3 N at 1.79 to 1.80 Å and 2 Al at 2.40 to 2.41 Å. One Si lies on a 4-fold site of Al, with 4 N at 1.71 to 1.80 Å. Those two atoms are 3.69 Å apart.", "largest_force_eV_per_Å": 0.02, "triplet_above_the_closed_shell_at_this_structure_and_k_point_eV": 2.65, "nearest_and_most_shifted_atoms": {"columns": "atom, x, y and z (Å from the defect's middle), Bader charge (e), and initial-state shift (eV; Al 2p, N 1s and Si 2p) from its own site in the perfect crystal, or for one of the defect's own atoms from its reference", "rows": ["Si1 1.107 0.636 1.336 +1.59 -2.13", "Si2 -1.106 -0.636 -1.336 +3.02 -0.88", "N3 -1.204 -0.691 0.369 -2.30 -0.40", "N4 0.392 2.027 0.472 -2.38 +0.18", "N5 1.947 -0.682 0.468 -2.38 +0.18", "N6 0.351 0.202 -1.967 -2.38 +0.65", "N7 -1.083 -2.322 -1.955 -2.38 +0.67", "N8 0.482 0.278 2.983 -2.39 +0.55", "N9 -2.561 0.220 -1.960 -2.38 +0.69", "Al10 3.492 0.400 1.172 +2.39 -0.20", "Al11 2.094 2.827 1.174 +2.39 -0.19", "Al12 2.066 -0.623 3.630 +2.40 +0.14", "Al13 0.494 2.100 3.635 +2.40 +0.14", "Al14 -1.092 -2.405 1.079 +2.40 -0.14", "Al15 -2.637 0.258 1.080 +2.40 -0.15", "Al16 -2.651 -3.301 -1.364 +2.40 +0.22", "Al17 0.478 -3.309 -1.370 +2.40 +0.23", "N18 3.705 2.142 0.442 -2.40 -0.58", "Al19 5.181 2.995 1.108 +2.40 -0.34"]}, "references": {"Si_Al(+1)": "One Si lies on a 4-fold site of Al, with 4 N at 1.78 Å."}, "primitive_cell_Å": ["3.1071 0.0000 0.0000", "-1.5536 2.6908 0.0000", "0.0000 0.0000 4.9789"], "supercell_matrix": [[-4, 0, 0], [1, -2, 2], [2, 5, 0]], "nearest_image_Å": 12.4}, "run_times": ["r²SCAN relaxation in VASP, with core levels and a triplet's single point, 2 runs (160 atoms): 323 to 807 s each on 16 vCPUs (AMD EPYC).", "r²SCAN relaxation of the perfect cell in VASP, with core levels (160 atoms): 205 s on 16 vCPUs (AMD EPYC).", "r²SCAN single point in VASP, and its Bader charges in critic2, 3 runs (160 atoms): 209 to 245 s each on 16 vCPUs (AMD EPYC, Intel Xeon).", "r²SCAN single points without a core hole and with each, in VASP, from a semilocal warm-up, 3 runs (160 atoms): 305 to 567 s each on 16 vCPUs (AMD EPYC, Intel Xeon).", "HSE06 single point without a core hole, in VASP, from a semilocal warm-up, 3 runs (160 atoms): 424 to 627 s each on 16 vCPUs (AMD EPYC, Intel Xeon).", "HSE06 single point with a core hole, in VASP, from a semilocal warm-up, 5 runs (160 atoms): 400 to 685 s each on 16 vCPUs (AMD EPYC, Intel Xeon).", "PBEsol single points without a core hole and with each, in VASP, from a semilocal warm-up, 3 runs (160 atoms): 100 to 239 s each on 16 vCPUs (AMD EPYC, Intel Xeon).", "PBEsol single point without a core hole, in VASP, from a semilocal warm-up (160 atoms): 59 s on 16 vCPUs (Intel Xeon)."]}